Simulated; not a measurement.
{"series": "CH3COH*, on the clean faces of conductors", "what_changes": "the face", "about": "These values are gathered from the members' own records, and the series may have further members that aren't given here. A pair of members is compared in the methods that have both. The methods disagree on it if two put it in opposite orders, each by more than any stated margin, and it's otherwise too close to tell if one is within that margin. Signs are counted likewise. A percentage is null where the mean size is within the margin. Agreement between methods doesn't show that they're right.", "quantities": [{"quantity": "the energy of 2 CH4(g) + H2O(g) → CH3COH* + 3 H2(g), in eV", "methods_and_checks": ["Plane-wave PAW DFT. rev-vdW-DF2 made the structures and vibrations, from starts that learned potentials proposed, and r²SCAN+rVV10, optB88-vdW and RPBE are single points on those structures. optB88-vdW is close kin to rev-vdW-DF2, so their agreement shows little, and RPBE has no dispersion, so it binds large fragments too weakly. A star marks what is adsorbed. Each fragment is alone in its cell on a clean face, where a film that grows is crowded and rough. Energies are electronic, with no zero-point energy unless they say so. Against 9 binding energies of H, O and small molecules on Ru, Rh and Ir, derived from measurements, the mean absolute error was 0.33 eV (29% of the mean size) in rev-vdW-DF2, 0.49 (43%) in r²SCAN+rVV10, 0.33 (29%) in optB88-vdW and 0.29 (25%) in RPBE. In rev-vdW-DF2, all of them were too strong. RPBE's error is mostly that of NH₃ and two alkanes, which it binds too weakly or not at all. In rev-vdW-DF2, 7 differences between them of over 0.2 eV (0.61 on average) were 25% off, and 100% had the right sign. So rev-vdW-DF2 missed our pass mark (0.2 eV and 25%, with differences under 50% off and 85% right in sign). Trends between faces are barely tested. No measured case had a halogen, a precursor or a large ligand, or was on Mo or a compound."], "members": [{"member": "Pt(111)", "rev-vdW-DF2": 1.2, "r²SCAN+rVV10": 1.24, "optB88-vdW": 1.19, "RPBE": 2.21}, {"member": "Rh(111)", "rev-vdW-DF2": 1.5, "r²SCAN+rVV10": 1.61, "optB88-vdW": 1.46, "RPBE": 2.43}], "agreement": {"margin": 0.05, "all methods but RPBE": {"on_each_member's_sign": {"agree": 2, "disagree": 0}, "on_each_pair's_order": {"agree": 1, "disagree": 0}}, "all methods": {"on_each_member's_sign": {"agree": 2, "disagree": 0}, "on_each_pair's_order": {"agree": 1, "disagree": 0}}, "r²SCAN+rVV10 against rev-vdW-DF2": {"on_each_member's_sign": {"agree": 2, "disagree": 0}, "on_each_pair's_order": {"agree": 1, "disagree": 0}, "mean_difference": 0.075, "mean_absolute_difference_as_percent_of_the_mean_size": 5.6, "mean_absolute_difference_in_changes_between_members_as_percent_of_their_mean_size": 23.3}, "optB88-vdW against rev-vdW-DF2": {"on_each_member's_sign": {"agree": 2, "disagree": 0}, "on_each_pair's_order": {"agree": 1, "disagree": 0}, "mean_difference": -0.025, "mean_absolute_difference_as_percent_of_the_mean_size": 1.9, "mean_absolute_difference_in_changes_between_members_as_percent_of_their_mean_size": 10.0}, "RPBE against rev-vdW-DF2": {"on_each_member's_sign": {"agree": 2, "disagree": 0}, "on_each_pair's_order": {"agree": 1, "disagree": 0}, "mean_difference": 0.97, "mean_absolute_difference_as_percent_of_the_mean_size": 71.9, "mean_absolute_difference_in_changes_between_members_as_percent_of_their_mean_size": 26.7}}}]}